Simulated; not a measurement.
{"title": "K dissolved in Cu", "series": ["Guests in Cu, on the host's site", "K in elemental metals, on the host's site"], "method": "Plane-wave PAW DFT in our DFT code, in a neutral periodic cell of the ideal crystal, of fixed size, at 0 K, with no zero-point energy or spin–orbit coupling. The learned potential PET-MAD-S 1.6 proposed starting structures, and gives none of the values. r²SCAN relaxed them with quicker settings: a 2×2×2 k-mesh, a smearing of 0.2 eV, coarser grids, larger cores for a host's late metals, and plane waves that fade out around 390 eV. r²SCAN's energies are single points at those structures, on a 6×6×6 mesh (interpolated from a coarser one) with that cutoff at 450 eV and a search for lower electronic and magnetic states, and are extrapolated from a smearing of 0.1 eV to none. PBEsol, RPBE and optB86b-vdW gave single points on the coarse mesh, with spin only where r²SCAN has moments and with those structures stretched to each one's own lattice, and take r²SCAN's correction for the mesh.", "definitions": "A solution energy is that of putting one guest atom in the crystal, and is positive where that costs energy. The guest comes from body-centred cubic K. A removed host atom joins the host. A relaxation volume is by how much the defect would swell a free crystal, from the cell's pressure. The strain energy is roughly what that swelling would take off the solution energy, and hasn't been taken off. A route's highest saddle includes the making of any vacancy, and so is its activation energy in equilibrium, along its easiest direction. Routes and sites that aren't listed aren't compared, and may be lower.", "known_errors": "These solution energies haven't been checked against measurements. In metals, solutes' activation energies by vacancies were on average 6% off the measured ones, and their differences 74%. That misses our mark for the differences. In tests, a final mesh 1.6 times as dense moved 9 solution energies by 0.03 eV on average (0.9% of their size, and 0.06 eV at most). Cells of twice the size moved 15 solution energies by 0.05 eV on average (1.4% of their size, and 0.19 eV at most). VASP in our DFT code's place moved 9 solution energies by 0.01 eV on average (0.3% of their size, and 0.03 eV at most).", "doubts": ["Some of these results are doubtful; see the notes after them."], "host": {"name": "Cu", "structure": "face-centred cubic", "space_group": "Fm-3m (225)", "r²SCAN lattice constants, Å": [3.576, 3.576, 3.576], "r²SCAN bulk modulus, GPa": 162, "supercell": "108 sites, at least 10.73 Å from their images"}, "sites": {"on the Cu site": {"solution energy, eV": {"r²SCAN": 4.21, "PBEsol": 4.19, "RPBE": 3.95, "optB86b-vdW": 3.76}, "agreement": "r²SCAN, PBEsol, RPBE and optB86b-vdW put it from 3.76 to 4.21 eV, a spread of 11% of r²SCAN's value.", "in r²SCAN": {"guest's nearest atoms' distances, Å": {"Cu": [2.7, 2.7, 2.7, 2.7, 2.7, 2.7, 2.7, 2.7, 2.7, 2.7, 2.7, 2.7]}, "guest's Bader charge, e": 0.54, "guest's Bader volume, Å³": 12.7, "guest's moment, μB": 0.0, "relaxation volume, Å³": 17.3, "those distances in the perfect crystal, Å": {"Cu": [2.53, 2.53, 2.53, 2.53, 2.53, 2.53, 2.53, 2.53, 2.53, 2.53, 2.53, 2.53]}, "guest's distance from the site, Å": 0.0, "largest move of a host atom, Å": 0.17, "strain energy of the fixed cell, eV": 0.12, "atoms around the guest (x y z from it, Å)": "Cu -1.91 0.00 -1.91; Cu -1.91 0.00 1.91; Cu -1.91 -1.91 0.00; Cu 0.00 -1.91 1.91; Cu -1.91 1.91 0.00; Cu 0.00 1.91 1.91; Cu 1.91 0.00 1.91; Cu 1.91 1.91 0.00; Cu 1.91 -1.91 0.00; Cu 0.00 1.91 -1.91; Cu 0.00 -1.91 -1.91; Cu 1.91 0.00 -1.91"}}}, "compared": {"each route's highest saddle over the guest on its lowest site, or in a pair with a vacancy where that lies lower, eV": {"by vacancies": {"r²SCAN": 1.24, "PBEsol": 1.36, "RPBE": 1.06, "optB86b-vdW": 1.21}}, "such a pair's depth under the lowest site, with its vacancy paid for and with no clusters, eV": {"on Cu sites": {"r²SCAN": 0.01, "PBEsol": -0.13, "RPBE": 0.05, "optB86b-vdW": -0.09}}}, "notes_on_the_results": {"doubts": ["The route by vacancies has doubts, which its own record lists."]}, "run_times": ["r²SCAN relaxation of the perfect supercell, in our DFT code (108 atoms): 44 s on 16 vCPUs (AMD EPYC).", "r²SCAN single points at the full cutoff, on the fine mesh with a search for lower electronic states, and on the coarse mesh, in our DFT code (108 atoms): 1,082 s on 16 vCPUs (AMD EPYC).", "single points in PBEsol, RPBE, optB86b-vdW, in our DFT code (108 atoms): 160 s on 8 vCPUs (AMD EPYC).", "relaxations of a reference crystal or molecule in each functional, in our DFT code, 4 runs (1 to 2 atoms): 7 to 15 s each on 8 vCPUs (AMD EPYC).", "a search for single sites' forms with the learned potential PET-MAD-S 1.6, which only proposes structures (108 atoms): 55 s on 4 vCPUs (Intel Xeon).", "r²SCAN relaxations of one site, in our DFT code (108 atoms): 71 s on 8 vCPUs (AMD EPYC 9755).", "r²SCAN single points at the full cutoff, on the fine mesh with a search for lower electronic states, and on the coarse mesh, in our DFT code (108 atoms): 35 s on one H100.", "single points in PBEsol, RPBE, optB86b-vdW, in our DFT code (108 atoms): 10 s on one H100."]}